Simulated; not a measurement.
{"property": "adsorption energy", "adsorbate": "NH", "adsorbate_name": "imidogen", "adsorbate_formula": "HN", "surface": "amorphous SiO₂ with 4.1 OH per nm²", "series": ["Adsorption of NHx on amorphous SiO₂ with 4.1 OH per nm², changing the number of H", "Adsorption of NH on hydroxylated amorphous oxides, changing the oxide", "Adsorption of NH on hydroxylated SiO₂, changing its form and face", "Adsorption of NH on the metals, nitrides and oxides that meet in selective deposition, changing the surface"], "definition": "The energy of the slab with one adsorbate, less those of the relaxed clean slab and the free adsorbate, so that a negative one means binding. It has no zero-point, thermal or spin–orbit term.", "method": "Plane-wave PAW DFT, with a dipole correction and Gaussian smearing of 0.01 eV, extrapolated to none. r²SCAN+rVV10 relaxed the slabs at a cutoff of 570 eV with the Γ point. rev-vdW-DF2, RPBE-D3, HSE06-D3 and ωB97M-V are self-consistent single points on those structures, at 510 eV (570 for ωB97M-V). D3 is the dftd3 library's, with zero damping for RPBE and Becke–Johnson damping for HSE06. The free adsorbate is in a box, at Γ. The DFT code's cutoffs are the middle of a smooth edge, and its single points have its search for lower electronic states. Its runs with the adsorbate are spin-polarised, with a free moment.", "slab": "The slab was cut from a glass that the learned potential PET-MAD-S 1.6 quenched from the melt, and that r²SCAN+rVV10 relaxed to zero stress. Its lower part is held, and the cut bonds there are capped with H or OH. That potential chose which silanols to condense, and annealed the top, and r²SCAN+rVV10 then chose among several forms. Its cell has 60 O, 29 Si and 12 H, and one adsorbate on one side, which is 0.69 per nm².", "search": "The learned potential PET-MAD with D3 proposed poses from 80 starts and 24 further moves, and a second search proposed other sites for a product. DFT took a few steps in 39 trials, starting with 0 or 2 unpaired electrons, and went on to relax 8. The search was for the whole molecule, and didn't look for its reactions, whose products may lie much lower. Starts were put in contact, so a barrier may lie between the gas and a structure here.", "known_errors": "Against 14 measured energies of small molecules on hydroxylated silica, r²SCAN+rVV10 failed our check. It missed them by 0.51 eV on average (95% of their mean), mostly binding too strongly, and changes between like cases by 0.30 eV (326%). The other methods' errors in the energies were 83% in rev-vdW-DF2, 78% in RPBE-D3, 101% in HSE06-D3 and 93% in ωB97M-V. All but one of those cases set a powder against the best site of a small patch of glass, which has deep hollows and strained Si. They leave out additions across a Si–O bond, by a rule made after the first results. On quartz, the one crystal, r²SCAN+rVV10's error was 5%. None of those adsorbates was a radical or a reactive fragment. In 76 adsorptions of molecules on silicon and, less often, its oxide and nitride, mostly weak ones, the mean differences from our values corrected to CCSD(T) were 8% (0.05 eV) for r²SCAN+rVV10, 10% for rev-vdW-DF2, 12% for ωB97M-V, 15% for RPBE-D3 and 17% for HSE06-D3. In 70 random cases, two searches that were at least as thorough as this one differed by over 0.05 eV in five (by up to 1.2 eV, or about 50%), and in a sixth only one of them found a minimum with the molecule whole. So a lower structure is missed in a few per cent or more. In 25 cases, 1.3 to 2 times the area moved the energy by 0.02 eV on average (1%), and 0.19 at most. In 27 cases on nine crystalline faces, a slab half as thick again moved it by 0.01 eV on average (1%) and 0.08 at most, but on rutile TiO₂(110) the thickness moved it by up to 0.3 eV (12%). ", "notes": ["This is one patch of 1.5 nm² of one glass, whose sites differ from each other and from other patches'. It has strained small rings, and hollows about 5 Å deep.", "The energies here count from a higher, metastable form."], "adsorption_energy_eV": {"r²SCAN+rVV10": -0.38, "rev-vdW-DF2": -0.35, "RPBE-D3": -0.33, "HSE06-D3": -0.35, "ωB97M-V": -0.33}, "agreement": "The 5 functionals agree on the sign. They span 0.05 eV, or 13% of r²SCAN+rVV10's value.", "lower_product_from_another_start": {"about": "So in r²SCAN+rVV10 the whole adsorbate is at best metastable. The barrier to this wasn't calculated and may be high, and other products may lie lower.", "binding": "It has become NH2 (with H from the slab, bonded to the surface's O). Within the slab 1 O–H bond opened.", "energy_from_the_same_zero_eV": {"r²SCAN+rVV10": -1.95, "rev-vdW-DF2": -2.26, "RPBE-D3": -2.02, "HSE06-D3": -2.0, "ωB97M-V": -2.02}}, "in_r²SCAN+rVV10": {"geometry": {"about": "A bond here is a distance within 0.4 Å of the sum of two covalent radii, or 0.3 Å with H.", "binding": "No atom of it is within bonding distance of the surface. It accepts 1 hydrogen bond.", "hydrogen_bonds_ang": [{"surface O–H···N": 1.95}], "height_of_its_lowest_N_over_the_outermost_O_ang": 1.42, "its_most_changed_bonds_free_and_adsorbed_ang": {"N–H": [[1.04, 1.034]]}, "largest_move_in_the_slab_but_for_H_ang": {"O": 0.19}, "shortest_distance_to_its_periodic_images_ang": 11.09}, "parts_of_the_energy_eV": {"straining_the_slab": 0.05, "straining_the_adsorbate": 0.0, "joining_the_two_in_those_shapes": -0.43}, "rVV10's_term_within_the_whole_eV": -0.06, "bader_charges_e": {"net_on_the_adsorbate's_atoms": 0.01, "at_its_closest_bonds_before_and_after": {"surface H (which had bonds to 1 O)": [0.61, 0.63], "adsorbate N": [-0.32, -0.38]}}, "dipole_of_the_free_adsorbate_debye": 1.52, "shift_of_the_vacuum_level_on_adsorption_eV": -0.14, "moments_muB": {"free_adsorbate": 2.0, "clean_slab": 0.0, "slab_with_the_adsorbate": 2.0, "of_which_on_the_adsorbate_by_hirshfeld": 1.92}, "vibrations": {"about": "Harmonic and unscaled. The slab is fixed. Modes against the surface are rough, and those under 100 cm⁻¹ aren't listed.", "free_per_cm": [3262], "adsorbed_per_cm": [3332, 288, 252, 132, 114], "change_of_zero_point_energy_on_adsorption_eV": 0.06}, "other_relaxed_structures": [{"binding": "No atom of it is within bonding distance of the surface. It donates 1 hydrogen bond.", "energy_from_the_same_zero_eV": -0.23}], "structure": {"about": "In Å, from the slab's nearest atom, with z along the outward normal.", "cell_ang": [[12.048, 0.0, 0.0], [-0.184, 12.041, 0.0], [0.0, 0.0, 28.0]], "adsorbate": ["N -1.13 1.15 1.10", "H -2.10 1.27 1.44"], "nearest_atoms_of_the_slab": ["H 0.00 0.00 0.00", "O -3.67 1.38 -0.32", "H -3.45 2.33 -0.48", "O 0.27 -0.63 -0.68", "H -1.70 3.52 -0.59", "O -2.21 -0.44 -1.66", "H 0.89 3.35 -0.49", "O -2.62 3.71 -0.86", "Si -3.58 0.45 -1.63", "O 0.13 3.92 -0.65", "Si -0.65 -0.72 -2.00"]}}, "orbital_levels_from_the_vacuum_eV": {"about": "A thin slab's edges differ from a thick crystal's, and may be those of either face. An empty level within 1.2 eV of the vacuum is left out.", "r²SCAN+rVV10": {"clean_slab_over_the_whole_zone": {"highest_filled": -8.15, "lowest_empty": -1.94}, "free_adsorbate": {"highest_filled": -8.48, "lowest_empty": -3.37}, "with_the_adsorbate_on_the_mesh": {"highest_filled": -8.15, "lowest_empty": -4.26, "shares_of_those_on_the_adsorbate": [0.03, 0.9]}}, "HSE06": {"clean_slab_over_the_whole_zone": {"highest_filled": -9.09, "lowest_empty": -1.75}, "free_adsorbate": {"highest_filled": -9.35, "lowest_empty": -2.98}, "with_the_adsorbate_on_the_mesh": {"highest_filled": -9.07, "lowest_empty": -3.77, "shares_of_those_on_the_adsorbate": [0.03, 0.89]}}}, "runs_below": "They are those on the slab with its adsorbate, and any that ran out of memory. The references' had like inputs, and are left out with their warnings. The first steps were stopped after six on purpose, which the DFT code can call a failure.", "run_times": ["search for poses with the learned potential PET-MAD-S 1.6.0 and D3 (103 atoms): 700 s on 16 vCPUs (Intel Xeon).", "r²SCAN+rVV10 first steps from several poses in the DFT code, 10 runs (103 atoms): 124 to 334 s each on 8 vCPUs (AMD EPYC).", "r²SCAN+rVV10 relaxation, 8 runs (103 atoms): 81 to 337 s each on 8 vCPUs (AMD EPYC, Intel Xeon).", "relaxations with a learned potential, and not DFT (103 atoms): 39 s on one shared H100.", "r²SCAN+rVV10 forces at displaced structures, for vibrations, in the DFT code (103 atoms): 1,040 s on 8 vCPUs (Intel Xeon).", "r²SCAN+rVV10 single point, 3 runs (103 atoms): 63 to 289 s each on 8 vCPUs (AMD EPYC).", "rev-vdW-DF2 and RPBE single points, 2 runs (103 atoms): 20 to 114 s each on 8 vCPUs (AMD EPYC).", "HSE06 single point, 2 runs (103 atoms): 11 to 16 s each on one H200.", "ωB97M-V single point, 2 runs (103 atoms): 16 to 36 s each on one H200."]}